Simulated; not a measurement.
{"fragment": "CH3NCH2", "formula": "C2H5N", "covered_by": "C*, 12 in the cell, or 8.9 a nm²", "face": "Mo₃Si(110)", "about": "Part of a network of reactions for the thermal atomic layer deposition of Mo3Si on itself. The slab was cut from the crystal at rev-vdW-DF2's lattice (a = 4.891 Å), and is 6.7 Å thick, with its lowest 44% of atoms held and Si outermost. In rev-vdW-DF2 it had the lowest surface energy of 15 endings of 5 low-index faces that aren't polar, each in its smallest cell, at chemical potentials midway between those of the film's equilibria with its two neighbouring solids. In rev-vdW-DF2's tests of this slab with Cl, CO and an adatom, a finer k-mesh than the energies' moved an energy of adsorption by up to 0.008 eV (0.5%), a wider cell (where the site was the same) by 0.005 eV (0.3%), and more held layers by 0.05 eV (3.1%), where the percentages are of those energies' mean size.", "method": "Plane-wave PAW DFT in our DFT code. rev-vdW-DF2 made the structures and vibrations, from starts that learned potentials proposed, and r²SCAN+rVV10, optB88-vdW and RPBE are single points on those structures. optB88-vdW is close kin to rev-vdW-DF2, so their agreement shows little. RPBE has no dispersion, so it binds large fragments too weakly, to the slab and to each other. A star marks what is adsorbed. Energies are electronic, with no zero-point energy unless they say so. PET-MAD ran with D3 dispersion. The slab is Mo48Si24, with its lowest 32 atoms held, in a cell of 1.35 nm² by 25 Å, with a dipole correction. Its k-mesh is 2×2 shifted for structures and 3×3 shifted for energies, which are extrapolated from a Gaussian smearing of 0.2 eV. Each energy had a search for lower electronic states. rev-vdW-DF2's also tested for a magnet, and the other methods have spin only where it found one. In a bond or a structure the slab's atoms are marked (s) and the layer's (l), and z is from the slab's highest atom under the layer alone. Atoms count as bonded within 1.22 times the sum of their covalent radii plus 0.1 Å, and hollows of different stacking aren't told apart. Wavenumbers are with the slab held still, so by the reduced mass the stretch of a bond to one of its atoms is too low, by up to about half where that atom is much the lighter. The layer is held still too, so the stretch of a heavy atom's bond to one of its light atoms can be several times too low. The layer's copies are spectators, and whatever the equation names is added to them. Every structure has that same count, which stay whole on the slab but are arranged anew, and its energy is taken against the layer alone, as its own search arranged it, which needn't be the lowest way. What is added can squeeze the spectators into the rest of a small cell, which can cost more than on a wide face at this coverage. Only a metal atom that is added, bare or in a complex, may bond to spectators, and not if one of its ligands is their like. Any other bond to one counts as another species, and so as another step. Whether such a layer would form, or last at a process's temperature, isn't tested here.", "the_layer_alone_in_rev-vdW-DF2": {"copies_by_their_bonds": {"C to 2 Mo and 2 Si": 6, "C to 3 Mo and 1 Si": 2, "C to 4 Mo and 1 Si": 2, "C to 5 Mo and 1 Si": 2}, "copies_under_a_slab_atom": 4, "it_rebuilds_the_face": "It moves atoms of the slab by up to about 1.6 Å."}, "known_errors": ["Against 9 binding energies of H, O and small molecules on Ru, Rh and Ir, derived from measurements, the mean absolute error was 0.33 eV (29% of the mean size) in rev-vdW-DF2, 0.49 (43%) in r²SCAN+rVV10, 0.33 (29%) in optB88-vdW and 0.29 (25%) in RPBE. In rev-vdW-DF2, all of them were too strong. RPBE's error is mostly that of NH₃ and two alkanes, which it binds too weakly or not at all. In rev-vdW-DF2, 7 differences between them of over 0.2 eV (0.61 on average) were 25% off, and 100% had the right sign. So rev-vdW-DF2 missed our pass mark (0.2 eV and 25%, with differences under 50% off and 85% right in sign). Trends between faces are barely tested. No measured case had a halogen, a precursor or a large ligand, or was on Mo or a compound.", "That check is of clean faces. Among spectators only two values were checked, water's binding among O on Ru and CO's barrier to burning among O on Rh (with 0.44 of a layer, against the measured 0.5), and the mean absolute error was 0.18 eV (20% of the mean size) in rev-vdW-DF2, 0.33 (37%) in r²SCAN+rVV10, 0.18 (21%) in optB88-vdW and 0.27 (30%) in RPBE. These are too few for a pass.", "A lower arrangement may exist. A fragment that is no step's reactant has seldom had such a start.", "Of 161 random states and tops on covered faces, a search twice as long from another seed found one lower by over 0.1 eV for 29 (18%), by 1.12 eV at most, and only a higher one for 25. It found one for 1 of the 2 that had none.", "In 14 random cases with no spin in the narrower cells, VASP's r²SCAN+rVV10 gave the saddles' heights over their two ends within 0.008 eV of this program's on average (1.0% of their mean size), and 0.04 eV at worst."], "search": "The learned potential PET-MAD relaxed 120 starts, and then 64 changes to the lowest. Some were set aside, as two spectators came within bonding distance (41 starts); one of the slab's atoms left its site (2 starts). Another learned potential relaxed the lowest again. DFT relaxed 5 of the proposed structures.", "reaction": "CH3NCH2(g) → CH3NCH2*", "its_energy_eV": {"covered": {"rev-vdW-DF2": -1.46, "r²SCAN+rVV10": -1.61, "optB88-vdW": -1.54, "RPBE": -0.59, "range": "1.02 eV, 78% of their mean size (0.15 eV without RPBE)", "signs": "agree"}, "clean": {"rev-vdW-DF2": -1.68, "r²SCAN+rVV10": -1.74, "optB88-vdW": -1.66, "RPBE": -0.68}}, "rise_from_the_clean_face_eV": {"rev-vdW-DF2": 0.22, "r²SCAN+rVV10": 0.13, "optB88-vdW": 0.12, "RPBE": 0.1, "range": "0.12 eV, 84% of their mean size (0.10 eV without RPBE)", "signs": "agree"}, "in_rev-vdW-DF2": {"bonded": "C to 1 Mo; N to 1 Si", "bonded_on_the_clean_face": "C to 1 Mo; N to 1 Mo and 1 Si", "bonds_to_the_slab_Å": {"C1–Mo(s)": [2.26], "N4–Si(s)": [1.72]}, "own_bonds_Å": {"C1–H2": 1.11, "C1–H3": 1.11, "C1–N4": 1.46, "N4–C5": 1.45, "C5–H6": 1.1, "C5–H7": 1.1, "C5–H8": 1.11}, "bader_charge_e": -0.98, "bader_charges_e": {"C1": 0.07, "H2": 0.01, "H3": -0.01, "N4": -1.42, "C5": 0.35, "H6": 0.01, "H7": 0.01, "H8": 0.0}, "work_function_eV": {"the_layer_alone": 4.73, "with_it": 4.54}, "to_the_nearest_spectators_Å": ["N4–C(l) 2.71", "H2–C(l) 2.90", "C1–C(l) 2.99"], "structure_Å": "C1 0.00 0.00 0.76; H2 -1.01 0.26 1.12; H3 0.35 -0.88 1.33; N4 0.92 1.12 0.97; C5 1.47 1.25 2.31; H6 2.16 2.10 2.36; H7 0.66 1.41 3.05; H8 2.02 0.34 2.61; Mo(s) -0.35 -0.74 -1.34; Si(s) 1.60 1.90 -0.41; C(l) 0.30 1.31 -1.66; C(l) -3.15 1.58 -0.32; C(l) 1.32 -1.83 -1.19"}, "doubts": ["Some of these results are doubtful; see the notes after them."], "notes_on_the_results": {"doubts": ["CH3NCH2*, with the layer, moves an atom of the slab by about 1.58 Å, so it doesn't simply lie on the face as that was cut."]}, "run_times": ["a search for a fragment's layers with the learned potential PET-MAD (92 atoms): 2,992 s on 16 vCPUs (AMD EPYC).", "anneals by molecular dynamics, and relaxations with a learned potential, and not DFT (84 atoms): 124 s on one shared H100.", "relaxations with a learned potential, and not DFT, 2 runs (84 to 92 atoms): 1 to 2 s each on one shared H100.", "rev-vdW-DF2 relaxation of a slab in our DFT code, 10 runs (84 to 92 atoms): 95 to 878 s each on 16 vCPUs (AMD EPYC, Intel Xeon).", "rev-vdW-DF2 single point on a slab in our DFT code, with a search for lower electronic states, 5 runs (84 to 92 atoms): 30 to 473 s each on 16 vCPUs (AMD EPYC).", "a search for a fragment's poses with the learned potential PET-MAD (80 atoms): 365 s on 16 vCPUs (Intel Xeon).", "a search for a fragment's poses among spectators with the learned potential PET-MAD (92 atoms): 828 s on 16 vCPUs (Intel Xeon).", "r²SCAN+rVV10 single point on a slab in our DFT code, with a search for lower electronic states, 2 runs (84 to 92 atoms): 147 to 428 s each on 16 vCPUs (AMD EPYC, Intel Xeon).", "optB88-vdW single point on a slab in our DFT code, with a search for lower electronic states, 2 runs (84 to 92 atoms): 82 to 170 s each on 16 vCPUs (AMD EPYC, Intel Xeon).", "RPBE single point on a slab in our DFT code, with a search for lower electronic states, 2 runs (84 to 92 atoms): 49 to 55 s each on 16 vCPUs (AMD EPYC).", "rev-vdW-DF2 force constants of an adsorbate by finite differences in our DFT code, 2 runs (92 atoms): 353 to 872 s each on 16 vCPUs (AMD EPYC, Intel Xeon)."]}